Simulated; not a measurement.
{"formula": "Ca6PdIn3", "space_group": "P2_1/m", "property": "orbital make-up of the electronic states", "method": {"name": "r²SCAN, with Löwdin's projections of the states", "program": "our DFT code", "known_error": "In our tests on 61 crystals, our DFT code and VASP agreed within 0.05 eV on a centre and 1 point on a share nine times in ten, but another choice of orbitals often changes a share by 10 to 60% of itself, and typically moves a centre by 0.1 eV, or by 0.3 for an early metal's d and 0.7 for a metal's p."}, "notes": ["Our DFT code projects the states on free atoms' orbitals, made orthogonal by Löwdin's method, and our own script averages over energy, so counts and shares are approximate.", "A shell's centre is the mean energy of the middle 80% of its filled states, over all its element's atoms, and its marks are the means around their 10% and 90% points. Its count includes its share of the bonds, so a formally empty shell has one too.", "Energies are from the Fermi level, and states are counted down to −12 eV, or −17 for In 5s and In 5p. A shell may have gaps between its marks, so its centre is a mean and needn't be a level. Weight in a distant band can pull a mark far out, and the centre too.", "Densities of states are of both spins, and are converged to about 5%, except beside narrow peaks and in dips. Those at the Fermi level are averaged over about 0.1 eV, so beside a steep edge they take in its tail.", "The rest of the states lies in shells that aren't named, such as most elements' outer s, or in no orbital, as between the atoms. Most metals' empty p shells aren't projected on, so their neighbours' counts and shares take in part of that weight.", "The empty d shell of Ca is projected on for the shares, and not for the counts.", "The d shell of Ca is wide enough to take in part of the neighbours' states, so its weight at the Fermi level can be too high.", "These states are calculated without spin–orbit coupling, which would split In 5p."], "values": {"filled_shells": {"Pd 4d": {"electrons_per_atom": 9.7, "centre_eV": -2.79, "lower_mark_eV": -3.1, "upper_mark_eV": -2.4}, "In 5s": {"electrons_per_atom": 1.5, "centre_eV": -5.21, "lower_mark_eV": -6.9, "upper_mark_eV": -2.3}, "In 5p": {"electrons_per_atom": 3.1, "centre_eV": -1.38, "lower_mark_eV": -3.9, "upper_mark_eV": -0.3}}, "states_at_the_fermi_level_per_eV_per_atom": 0.46, "mean_states_per_eV_per_atom_in_ranges_from_the_fermi_level": {"−1.5 to 0 eV": 0.6, "−0.3 to 0 eV": 0.58, "0 to 0.3 eV": 0.33, "0 to 1.5 eV": 0.58}, "shares_at_the_fermi_level_percent": {"Ca 3d": 49, "In 5p": 28, "In 5s": 2, "Pd 4d": 1, "the rest": 21}, "states_at_the_fermi_level_per_eV_per_atom_of_its_element": {"Ca 3d": 0.37, "Pd 4d": 0.051, "In 5s": 0.026, "In 5p": 0.42}}, "structure": {"cell": {"a": 9.411, "b": 5.347, "c": 12.311, "beta": 111.34}, "sites": [["Ca", "2e", 0.0222, 0.25, 0.4204], ["Ca", "2e", 0.266, 0.25, 0.999], ["Ca", "2e", 0.3688, 0.25, 0.3616], ["Ca", "2e", 0.378, 0.25, 0.6552], ["Ca", "2e", 0.6537, 0.25, 0.164], ["Ca", "2e", 0.8148, 0.25, 0.8453], ["Pd", "2e", 0.5372, 0.25, 0.9089], ["In", "2e", 0.0692, 0.25, 0.7222], ["In", "2e", 0.7354, 0.25, 0.5253], ["In", "2e", 0.9876, 0.25, 0.1375]], "relaxed_in": "r²SCAN", "starting_structure": "a calculated one from the Alexandria database"}, "ground_state": {"method": "r²SCAN", "program": "our DFT code", "energy_above_hull_meV_per_atom": 53, "magnetic_order": "none"}, "notes_on_the_results": {"notes": ["Within 1.5 eV of the Fermi level the density of states, per eV and atom and averaged over about 0.1 eV, is highest (0.85) at +1.40 eV. Within 1.5 eV of the Fermi level it is lowest (0.27) at +0.20 eV."]}, "run_times": {"this_property": ["Our DFT code, r²SCAN single point with density of states, 2 runs (20 atoms, 84 k-points, 576-point k-mesh for the density of states): 2.4 to 4.1 min each on 16 vCPUs (Intel Xeon).", "Of these, the runs added for the analysis of the shells (methods run: r²SCAN) used 38 vCPU-minutes.", "Of these, the runs added for the analysis of the Fermi level (methods run: r²SCAN) used 65 vCPU-minutes.", "A calculation may also rest on runs that weren't added for it."]}}